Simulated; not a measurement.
{"formula": "SrCaMnSe3", "space_group": "Cmcm", "property": "Bader charges", "method": {"name": "r²SCAN+rVV10, with Bader's analysis of the density", "program": "our DFT code", "known_error": "In our tests on over 100 crystals, our DFT code's and VASP's mean charges of an element differed by 0.01 e in the median, and by about 0.3 e at most, in perchlorates, where our DFT code's match a calculation with all the electrons."}, "notes": ["A Bader charge is not an oxidation state: in a salt it's usually smaller, and in an alloy it also counts how the atoms share the space.", "Our own script averages the atoms' charges, and gives any maximum of the density on a bond between two like atoms of a non-metal or metalloid to those atoms.", "The remaining notes are on the crystal's structure and ground state.", "Without a U, the gap in r²SCAN+rVV10 of a compound with moments on an open d shell can be several times too narrow.", "r²SCAN+rVV10 can choose the wrong magnetic order, or give one to a crystal that really has none."], "values": {"mean_charges_e": {"Sr": 1.54, "Ca": 1.48, "Mn": 0.99, "Se": -1.34}, "mean_basin_volumes_Å3": {"Sr": 20.0, "Ca": 13.5, "Mn": 14.2, "Se": 36.3}}, "structure": {"cell": {"a": 4.171, "b": 13.65, "c": 11.002}, "sites": [["Sr", "4c", 0, 0.2458, 0.25], ["Ca", "4a", 0, 0, 0], ["Mn", "4c", 0, 0.5268, 0.25], ["Se", "4c", 0, 0.9198, 0.25], ["Se", "8f", 0, 0.3598, 0.5739]], "relaxed_in": "r²SCAN+rVV10", "starting_structure": "a calculated one from the Open Quantum Materials Database"}, "ground_state": {"method": "r²SCAN+rVV10", "program": "our DFT code", "energy_above_hull_meV_per_atom": 58, "magnetic_order": "antiferromagnetic"}, "run_times": {"this_property": ["Our DFT code, r²SCAN+rVV10 single point with Bader charges (24 atoms, 72 k-points, spin-polarised): 77 s on 16 vCPUs (AMD EPYC)."]}}